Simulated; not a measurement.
{"series": "A molecule parts over two of the surface's atoms (the etchant: HX; the proton's relay: none; the surface: bare bixbyite In₂O₃(111); the earlier steps: 1 × HX on one O; the atoms to which its halves are drawn: In and OH)", "what_changes": "the halogen X", "about": "These values are gathered from the members' own records, and the series may have further members that aren't given here. A pair of members is compared in the methods that have both. The methods disagree on it if two put it in opposite orders, each by more than any stated margin, and it's otherwise too close to tell if one is within that margin. Signs are counted likewise. A percentage is null where the mean size is within the margin. Agreement between methods doesn't show that they're right.", "quantities": [{"quantity": "the adsorption energy, in eV", "methods_and_checks": ["Plane-wave PAW DFT on slabs in VASP 6.6.1, with no zero-point terms. A learned potential proposed the structures, r²SCAN+rVV10 converged them, and any other method is a single point on those. This sort of step hasn't been checked against measurements. Where 17 saddles from the same search were set against experiments, mostly for small molecules on silicon and metals, r²SCAN+rVV10's energy from the gas was off by 0.38 eV on average (70% of their mean size), and too low in 16. These checks, and any counts of repeated searches, are from calculations in our DFT code, another code. The quickest 26 of 28 steps that were searched afresh in both codes had the same sort of outcome, though in one a search found only a part of the path. Their r²SCAN+rVV10 barriers and other energies differed by a mean 0.018 eV (under 2%), and by at most 0.05 eV but for two reaction energies (0.13 and 0.28 eV), whose searches probably found different products. The other 2 weren't compared. RPBE has no dispersion term, so can put a state that dispersion binds, as it does a large adsorbed molecule, far too high. The methods' agreement is therefore also counted without it."], "members": [{"member": "F", "note": "Its own record lists a doubt.", "r²SCAN+rVV10": -1.21, "HSE06-D3(BJ)": -1.18, "rev-vdW-DF2": -1.02, "RPBE": -0.61}, {"member": "Cl", "r²SCAN+rVV10": -0.61, "HSE06-D3(BJ)": -0.59, "rev-vdW-DF2": -0.49, "RPBE": -0.02}], "agreement": {"margin": 0.03, "all methods but RPBE": {"on_each_member's_sign": {"agree": 2, "disagree": 0}, "on_each_pair's_order": {"agree": 1, "disagree": 0}}, "all methods": {"on_each_member's_sign": {"agree": 1, "disagree": 0, "too_close_to_tell": 1}, "on_each_pair's_order": {"agree": 1, "disagree": 0}}, "HSE06-D3(BJ) against r²SCAN+rVV10": {"on_each_member's_sign": {"agree": 2, "disagree": 0}, "on_each_pair's_order": {"agree": 1, "disagree": 0}, "mean_difference": 0.025, "mean_absolute_difference_as_percent_of_the_mean_size": 2.7, "mean_absolute_difference_in_changes_between_members_as_percent_of_their_mean_size": 1.7}, "rev-vdW-DF2 against r²SCAN+rVV10": {"on_each_member's_sign": {"agree": 2, "disagree": 0}, "on_each_pair's_order": {"agree": 1, "disagree": 0}, "mean_difference": 0.155, "mean_absolute_difference_as_percent_of_the_mean_size": 17.0, "mean_absolute_difference_in_changes_between_members_as_percent_of_their_mean_size": 11.7}, "RPBE against r²SCAN+rVV10": {"on_each_member's_sign": {"agree": 1, "disagree": 0, "too_close_to_tell": 1}, "on_each_pair's_order": {"agree": 1, "disagree": 0}, "mean_difference": 0.595, "mean_absolute_difference_as_percent_of_the_mean_size": 65.4, "mean_absolute_difference_in_changes_between_members_as_percent_of_their_mean_size": 1.7}}}, {"quantity": "the reaction energy, in eV", "methods_and_checks": ["Plane-wave PAW DFT on slabs in VASP 6.6.1, with no zero-point terms. A learned potential proposed the structures, r²SCAN+rVV10 converged them, and any other method is a single point on those. This sort of step hasn't been checked against measurements. Where 17 saddles from the same search were set against experiments, mostly for small molecules on silicon and metals, r²SCAN+rVV10's energy from the gas was off by 0.38 eV on average (70% of their mean size), and too low in 16. These checks, and any counts of repeated searches, are from calculations in our DFT code, another code. The quickest 26 of 28 steps that were searched afresh in both codes had the same sort of outcome, though in one a search found only a part of the path. Their r²SCAN+rVV10 barriers and other energies differed by a mean 0.018 eV (under 2%), and by at most 0.05 eV but for two reaction energies (0.13 and 0.28 eV), whose searches probably found different products. The other 2 weren't compared. RPBE has no dispersion term, so can put a state that dispersion binds, as it does a large adsorbed molecule, far too high. The methods' agreement is therefore also counted without it."], "members": [{"member": "F", "note": "Its own record lists a doubt.", "r²SCAN+rVV10": -0.17, "HSE06-D3(BJ)": -0.13, "rev-vdW-DF2": -0.13, "RPBE": -0.25}, {"member": "Cl", "r²SCAN+rVV10": -0.43, "HSE06-D3(BJ)": -0.58, "rev-vdW-DF2": -0.4, "RPBE": -0.3}, {"member": "Br", "note": "Its own record lists a doubt.", "r²SCAN+rVV10": -0.54, "HSE06-D3(BJ)": -0.78, "rev-vdW-DF2": -0.54, "RPBE": -0.39}], "agreement": {"margin": 0.03, "all methods but RPBE": {"on_each_member's_sign": {"agree": 3, "disagree": 0}, "on_each_pair's_order": {"agree": 3, "disagree": 0}}, "all methods": {"on_each_member's_sign": {"agree": 3, "disagree": 0}, "on_each_pair's_order": {"agree": 3, "disagree": 0}}, "HSE06-D3(BJ) against r²SCAN+rVV10": {"on_each_member's_sign": {"agree": 3, "disagree": 0}, "on_each_pair's_order": {"agree": 3, "disagree": 0}, "mean_difference": -0.117, "mean_absolute_difference_as_percent_of_the_mean_size": 37.7, "mean_absolute_difference_in_changes_between_members_as_percent_of_their_mean_size": 75.7}, "rev-vdW-DF2 against r²SCAN+rVV10": {"on_each_member's_sign": {"agree": 3, "disagree": 0}, "on_each_pair's_order": {"agree": 3, "disagree": 0}, "mean_difference": 0.0233, "mean_absolute_difference_as_percent_of_the_mean_size": 6.1, "mean_absolute_difference_in_changes_between_members_as_percent_of_their_mean_size": 10.8}, "RPBE against r²SCAN+rVV10": {"on_each_member's_sign": {"agree": 3, "disagree": 0}, "on_each_pair's_order": {"agree": 3, "disagree": 0}, "mean_difference": 0.0667, "mean_absolute_difference_as_percent_of_the_mean_size": 31.6, "mean_absolute_difference_in_changes_between_members_as_percent_of_their_mean_size": 62.2}}}]}